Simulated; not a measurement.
{"formula": "Na10CaSn12", "space_group": "I-43m", "property": "band gap", "method": {"name": "HSE06, without phonons or spin–orbit coupling, but for the values that name the coupling", "program": "dft", "known_error": "In our tests on 150 semiconductors to which it gave 1 to 4 eV, HSE06 missed the measured gap by 0.3 eV on average, and was up to about 1 eV too narrow in ionic ones."}, "notes": ["HSE06's band edges were sought on its k-mesh, at points where the ground state's bands lie at or near their edges, and where its own levels pointed to a narrower gap. So a place that symmetry doesn't fix is usually taken from those bands, and is only rough.", "The change that spin–orbit coupling makes to the gap is from HSE06 made self-consistent with it.", "Coordinates of k are in the reciprocal axes of the conventional cell."], "values": {"band_gap_eV": 1.03, "gap_type": "direct", "valence_top_at": "near k = (0.5, 0.5, 0.17)", "conduction_bottom_at": "near k = (0.5, 0.5, 0.17)", "least_direct_gap_eV": 1.03, "band_gap_with_spin_orbit_eV": 1.02, "gap_type_with_spin_orbit": "indirect, but nearly direct", "least_direct_gap_with_spin_orbit_eV": 1.03}, "structure": {"cell": {"a": 11.211}, "sites": [["Na", "8c", 0.1937, 0.1937, 0.1937], ["Na", "12d", 0.25, 0.5, 0], ["Ca", "2a", 0, 0, 0], ["Sn", "24g", 0.091, 0.091, 0.7212]], "relaxed_in": "r²SCAN", "starting_structure": "a measured one from the Crystallography Open Database"}, "ground_state": {"method": "r²SCAN", "program": "dft", "energy_above_hull_meV_per_atom": 0, "band_gap_eV": 0.95, "band_gap_with_spin_orbit_eV": 0.94, "magnetic_order": "none"}, "run_times": {"this_property": ["HSE06 single point with band energies (23 atoms, 3×3×3 k-mesh, bands at 4 k-points): 40 s on 32 vCPUs (AMD EPYC).", "HSE06 single point with band energies (23 atoms, 2×2×2 k-mesh, bands at 1 k-point): 20 s on 16 vCPUs (AMD EPYC).", "HSE06+SOC single point with band energies (23 atoms, 2×2×2 k-mesh, bands at 1 k-point): 70 s on 32 vCPUs (AMD EPYC).", "Together these used 64 vCPU-minutes."]}}